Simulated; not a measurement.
{"formula": "KHgIBr2", "space_group": "P2_1/m", "property": "orbital make-up of the electronic states", "method": {"name": "r²SCAN+rVV10, with Löwdin's projections of the states", "program": "our DFT code", "known_error": "In our tests on 61 crystals, our DFT code and VASP agreed within 0.05 eV on a centre and 1 point on a share nine times in ten, but another choice of orbitals often changes a share by 10 to 60% of itself, and typically moves a centre by 0.1 eV, or by 0.3 for an early metal's d and 0.7 for a metal's p."}, "notes": ["Our DFT code projects the states on free atoms' orbitals, made orthogonal by Löwdin's method, and our own script averages over energy, so counts and shares are approximate.", "A shell's centre is the mean energy of the middle 80% of its filled states, over all its element's atoms, and its marks are the means around their 10% and 90% points. Its count includes its share of the bonds, so a formally empty shell has one too.", "Energies are from the valence-band top, and states are counted down to −17 eV. A shell may have gaps between its marks, so its centre is a mean and needn't be a level. Weight in a distant band can pull a mark far out, and the centre too.", "The shares of the highest filled and the lowest empty state are means over any states that are degenerate with them. Those within 0.3 eV can differ, since a flatter band nearby can outweigh that state.", "These states are calculated without spin–orbit coupling, which would split Br 4p, Hg 5d and I 5p.", "The remaining notes are on the crystal's structure and ground state.", "The gap of a halide in r²SCAN+rVV10 is typically 25 to 35% too narrow, by our tests."], "caution": "Some of these results are doubtful; see the notes after them.", "values": {"filled_shells": {"K 3p": {"electrons_per_atom": 6.0, "centre_eV": -12.58, "lower_mark_eV": -12.6, "upper_mark_eV": -12.5}, "Hg 5d": {"electrons_per_atom": 10.0, "centre_eV": -5.69, "lower_mark_eV": -6.0, "upper_mark_eV": -4.6}, "I 5p": {"electrons_per_atom": 5.5, "centre_eV": -1.14, "lower_mark_eV": -3.0, "upper_mark_eV": -0.3}, "Br 4p": {"electrons_per_atom": 5.6, "centre_eV": -1.39, "lower_mark_eV": -3.6, "upper_mark_eV": -0.4}}, "shares_within_0.3_eV_of_the_valence_band_top_percent": {"Br 4p": 61, "I 5p": 32, "Hg 5d": 6, "the rest": 2}, "shares_within_0.3_eV_of_the_conduction_band_bottom_percent": {"I 5p": 18, "Br 4p": 18, "Hg 5d": 1, "the rest": 62}, "shares_of_the_highest_filled_state_percent": {"Br 4p": 66, "I 5p": 28, "Hg 5d": 5, "the rest": 1}, "shares_of_the_lowest_empty_state_percent": {"I 5p": 17, "Br 4p": 15, "Hg 5d": 2, "the rest": 66}}, "structure": {"cell": {"a": 8.137, "b": 6.087, "c": 7.304, "beta": 80.23}, "sites": [["K", "2e", 0.3827, 0.25, 0.2098], ["Hg", "2e", 0.0427, 0.25, 0.6976], ["I", "2e", 0.3733, 0.25, 0.703], ["Br", "2e", 0.7553, 0.25, 0.9102], ["Br", "2e", 0.9753, 0.25, 0.3423]], "relaxed_in": "r²SCAN+rVV10", "starting_structure": "a calculated one from the Alexandria database"}, "ground_state": {"method": "r²SCAN+rVV10", "program": "our DFT code", "energy_above_hull_meV_per_atom": 40, "magnetic_order": "none"}, "notes_on_the_results": {"notes": ["The highest energy at which K 3p holds most of the states is −12.50 eV, and the next band begins 0.80 eV above that.", "The rest of the states lies in shells that aren't named, such as most elements' outer s, or in no orbital, as between the atoms. At the conduction-band bottom it is so large that the named shells are a poor description. Most metals' empty p shells aren't projected on, so their neighbours' counts and shares take in part of that weight.", "The remaining notes are on the crystal's structure and ground state.", "The crystal's relaxation moved far from the starting structure."]}, "run_times": {"this_property": ["Our DFT code, r²SCAN+rVV10 single point with density of states (10 atoms, 48 k-points, 504-point k-mesh for the density of states): 26 s on 16 vCPUs (Intel Xeon)."]}}